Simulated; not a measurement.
{"formula": "Y3TaN4", "space_group": "Cmmm", "property": "relaxed structure and formation energy", "method": {"name": "r²SCAN", "program": "dft", "known_error": "On compounds other than oxides and halides in our tests, it missed measured formation enthalpies by 0.06 eV per atom and volumes by 1.6% on average. Its competing phases and elements may have used one too. Put on one zero, their energies agreed within 0.13 meV per atom in nine of ten, but about one magnetic run in fifty ended in another state."}, "notes": ["A learned potential took the relaxation's first steps, and DFT finished it. No distortion of lower symmetry was looked for, except any that an order of spins or orbitals brings, so the crystal may be unstable against one.", "The values with spin–orbit coupling rest on a further run, with no atom moved. All the others leave it out.", "The hull is built from a list of measured and predicted phases of these elements, in the same method. Most of those were relaxed by a learned potential and then loosely by DFT, which in a few left the potential's cell as it was.", "In our tests the cohesive energies of 22 transition metals missed by 0.4 eV per atom on average, and a compound carries its elements' errors in proportion.", "The states at the Fermi level are averaged over about 0.1 eV.", "A label such as Y1 counts that element's sites, in the structure's order.", "The formation energy is relative to hcp Y (ferromagnetic in r²SCAN, unlike the real metal; the moments lower it by about 40 meV per atom), bcc Ta and N₂ molecules.", "Our list of phases has no other structure of this formula, so none was compared."], "values": {"formation_energy_eV_per_atom": -1.742, "energy_above_hull_meV_per_atom": 67, "cohesive_energy_eV_per_atom": 6.68, "band_gap_eV": 0.0, "states_at_fermi_level_per_eV_per_atom": 0.21, "unenhanced_sommerfeld_coefficient_mJ_per_K2_per_mol_of_atoms": 0.5, "density_g_per_cm3": 7.9, "volume_Å3_per_atom": 13.23, "magnetic_order": "none", "formation_energy_with_spin_orbit_eV_per_atom": -1.74, "band_gap_with_spin_orbit_eV": 0.0, "states_at_fermi_level_with_spin_orbit_per_eV_per_atom": 0.21, "dimensions_of_bonding": 3, "is_polar": false, "nearest_neighbours_Å": {"Ta–N": 2.2, "Y–N": 2.37}, "neighbours": {"Y1": "6 N (4 at 2.48 and 2 at 2.52 Å), 10 Y (2 at 3.33 and 8 at 3.34 Å) and 2 Ta at 3.36 Å [YN₆ octahedron, angles 85 to 95°]", "Y2": "6 N at 2.37 Å, 8 Y (2 at 3.33, 4 at 3.34 and 2 at 3.36 Å) and 4 Ta at 3.34 Å [YN₆ octahedron, angles 84 to 96°]", "Ta": "6 N (2 at 2.20 and 4 at 2.26 Å), 2 Ta at 3.33 Å and 10 Y (8 at 3.34 and 2 at 3.36 Å) [TaN₆ octahedron, angles 85 to 95°]", "N1": "2 Ta at 2.26 Å and 4 Y (2 at 2.37 and 2 at 2.48 Å)", "N2": "1 Ta at 2.20 Å and 5 Y (4 at 2.37 and 1 at 2.52 Å)"}, "lowest_mixture_of_other_formulas": [{"formula": "YN", "space_group": "Fm-3m", "share_of_atoms": 0.75, "formation_energy_eV_per_atom": -1.959, "structure_is_from": "the Materials Project"}, {"formula": "TaN", "space_group": "P-62m", "share_of_atoms": 0.25, "formation_energy_eV_per_atom": -1.359, "structure_is_from": "the Materials Project"}], "energy_above_that_mixture_meV_per_atom": 67}, "structure": {"cell": {"a": 6.725, "b": 9.443, "c": 3.333}, "sites": [["Y", "2a", 0, 0, 0], ["Y", "4f", 0.25, 0.25, 0.5], ["Ta", "2b", 0.5, 0, 0], ["N", "4h", 0.2725, 0, 0.5], ["N", "4i", 0, 0.2668, 0]], "relaxed_in": "r²SCAN", "before_relaxation": {"source": "a calculated one from the Alexandria database", "space_group": "Cmmm", "cell": {"a": 6.763, "b": 9.497, "c": 3.35}, "sites": [["Y", "2a", 0, 0, 0], ["Y", "4f", 0.25, 0.25, 0.5], ["Ta", "2b", 0.5, 0, 0], ["N", "4h", 0.2733, 0, 0.5], ["N", "4i", 0, 0.2663, 0]]}}, "notes_on_the_results": {"notes": ["No lower state came from starting with parallel or opposed spins."]}, "run_times": {"relaxation_and_ground_state": ["The learned potential PET-MAD, first guess at the structure, which DFT may not use (8 atoms): 12 s on 4 vCPUs (Intel Xeon).", "r²SCAN single point, 13 runs: from 4 s (8 atoms, 105 k-points, spin-polarised) to 22 s (8 atoms, 324 k-points, spin-polarised, light settings) on 4 vCPUs, summing to 2.7 min.", "r²SCAN relaxation (8 atoms, 336 k-points, 6 steps): 8 s on 16 vCPUs (Intel Xeon).", "r²SCAN single point with band energies (8 atoms, 432 k-points, bands at 336 k-points): 30 s on 4 vCPUs (Intel Xeon Platinum 8259CL).", "r²SCAN single point with density of states (8 atoms, 225 k-points, 1,800-point k-mesh for the density of states): 3 s on 16 vCPUs (AMD EPYC).", "r²SCAN+SOC single point with density of states (8 atoms, 225 k-points, 1,800-point k-mesh for the density of states): 12 s on 16 vCPUs (AMD EPYC).", "Together these used 20 vCPU-minutes."]}}